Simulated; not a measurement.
{"formula": "HfNiSn", "space_group": "F-43m", "property": "relaxed structure and ground state", "method": {"name": "r²SCAN+D4", "program": "dft", "in_general": "The crystal is relaxed with density functional theory in a plane-wave PAW code, using r²SCAN+D4, with spin. That is r²SCAN, a meta-GGA functional, with the D4 correction for dispersion forces. DFT starts from a learned potential's guess (PET-MAD or PET-OMat) where that lies near the starting structure, and from the starting structure too where the guess goes far. A few collinear magnetic orders are tried wherever a moment survives, and the relaxation keeps the starting symmetry unless such an order lowers it. All this is at 0 K, for perfectly ordered crystals, without zero-point energy, spin–orbit coupling or a Hubbard U. D4 adds an attraction between pairs of atoms, whose strength goes by their elements, their numbers of neighbours and their estimated charges, and a term for triples. For many elements the pairs' strength can change abruptly with the number of neighbours, which put steps of up to 40 meV per atom in the energies of their measured crystals as we scaled the cells. Such steps turned up with Be, Na, Mg, K, Ca, Cr, Mn, Fe, Co, Ni, Rb, Sr, Tc, Ru, Pd, In, Sn, Cs, Ba, Eu, Re, Os, Tl and Pb, though seldom with some of them. Smaller ones, of up to about 7 meV per atom, also turned up with some of the other elements, most often Mo and W."}, "notes": ["The dispersion term of r²SCAN+D4 can change abruptly with an atom's number of neighbours. As we scaled measured crystals' cells, this put steps of up to 12 meV per atom in the energies of some with Ni, and of up to 7 meV per atom in the energies of some with Sn. We didn't check this crystal or its elements' references for such a step. One could make its cell and energy wrong."], "structure": {"cell": {"a": 6.064}, "sites": [["Hf", "4a", 0, 0, 0], ["Ni", "4c", 0.25, 0.25, 0.25], ["Sn", "4b", 0.5, 0.5, 0.5]], "relaxed_in": "r²SCAN+D4", "starting_structure": "a calculated one from the Materials Project", "before_relaxation": {"space_group": "F-43m", "cell": {"a": 6.069}, "sites": [["Hf", "4a", 0, 0, 0], ["Ni", "4c", 0.25, 0.25, 0.25], ["Sn", "4b", 0.5, 0.5, 0.5]]}}, "values": {"volume_Å3_per_atom": 18.58, "density_g_per_cm3": 10.6, "formation_energy_eV_per_atom": -0.686, "band_gap_eV": 0.51, "least_direct_gap_eV": 1.41, "magnetic_order": "none"}, "notes_on_the_results": {"notes": ["Relaxed HfNiSn: space group F-43m, 3 atoms in the primitive cell, 18.58 Å³ per atom, 10.60 g/cm³", "Neighbours: Hf has 4 Ni at 2.63 Å and 6 Sn at 3.03 Å. Ni has 4 Hf at 2.63 Å and 4 Sn at 2.63 Å. Sn has 4 Ni at 2.63 Å and 6 Hf at 3.03 Å.", "Formation energy: −0.686 eV per atom, from hcp Hf (space group P6_3/mmc), ferromagnetic fcc Ni (space group Fm-3m) and grey Sn (space group Fd-3m).", "Magnetism: no moments survive from a start with parallel spins.", "Band gap (r²SCAN+D4): 0.51 eV, indirect, from Γ to X. The least direct gap is 1.41 eV, at X."]}, "run_times": {"this_calculation": ["r²SCAN+D4 single point, 3 runs (3 atoms): from 3 s (864 k-points) to 10 s (6×6×6 k-mesh, spin-polarised) on 4 vCPUs (AMD EPYC), summing to 16 s.", "r²SCAN+D4 relaxation (3 atoms, 7×7×7 k-mesh, 4 steps): 10 s on 4 vCPUs (Intel Xeon).", "r²SCAN+D4 single point with band energies, 2 runs (3 atoms, 7×7×7 k-mesh): 2 s (bands at 6 k-points) and 4 s (bands at 84 k-points) on 4 vCPUs (AMD EPYC).", "Together these used 2.1 vCPU-minutes."]}}